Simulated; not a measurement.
{"material": "Ta(110) on Si₃N₄(10−10) (β-silicon nitride structure)", "family": "metal films on ceramics with which they would react", "design": {"metal": "Ta(110)", "substrate": "Si3N4(10-10)"}, "interface": "Ta(110) on Si₃N₄(10−10) (β-silicon nitride structure)", "metal_structure": "bcc", "model": "A clean film on a clean face, at 0 K. It is strained to a common cell with at least six of its atoms to a layer, and never to a smaller one or a multiple of that, even where the two lattices match, so it usually meets the face at many different sites. The work of adhesion is the work to part them, or twice the metal's surface energy if that is less. The contact angle follows from it by the Young–Dupré equation.", "method": "r²SCAN+rVV10 with PAW at 450 eV, in the DFT code. The learned potential PET-MAD searched for the face's reconstruction and the film's placing, and DFT relaxed the lowest that it found, with the ceramic's lower half held and the film's outer layers rigid. There is no dipole correction. Each material's crystal and surface energy, and an insulator's band edges, were calculated once beforehand, and aren't among this design's timed runs.", "check_against_measurements": {"summary": "This method failed its check. On 45 pairs that would react, changes in the work of adhesion were 1.3 J/m² from those of liquid drops, mostly read at second hand, where 0.45 was allowed and predicting none gives 0.94. Under half of the large changes had the right sign. The drops' works were divided by 0.78, for temperature. A real drop lies on the products of its reaction, while this film lies on the unreacted crystal. The angle was not scored, and the height and any barrier are unchecked.", "properties": {}}, "caution": "Some of these results are doubtful; see the notes after them.", "work_of_adhesion_J_per_m2": 3.71, "work_to_part_J_per_m2": 3.71, "work_to_part_before_sides_relax_J_per_m2": 5.52, "work_to_part_by_PET_MAD_J_per_m2": 3.22, "given_back_as_sides_relax_J_per_m2": {"film": 0.75, "ceramic": 1.06}, "contact_angle_degrees": 73, "metal_surface_energy_J_per_m2": 2.86, "ceramic_surface_energy_mean_of_both_faces_J_per_m2": 2.86, "first_layer_above_highest_ceramic_atom_angstrom": 1.82, "first_layer_to_nearest_ceramic_atom": {"Ta–Si": {"least_angstrom": 2.58, "mean_angstrom": 2.84, "film_atoms": 9, "film_atoms_near_the_least": 6, "near_means_within_angstrom": 0.35}, "Ta–N": {"least_angstrom": 2.19, "mean_angstrom": 2.47, "film_atoms": 9, "film_atoms_near_the_least": 5, "near_means_within_angstrom": 0.35}}, "in_the_top_angstrom_of_a_cell_of_the_bare_face": "3 N and 3 Si", "area_angstrom2": 66.2, "film_principal_strains": [0.0176, -0.0591], "angle_as_laid_between_film_shortest_in_plane_bond_and_face_shortest_repeat_degrees": 36.8, "k_mesh": [4, 3, 1], "electron_barrier_with_HSE06_edges_eV": 2.81, "ceramic_HSE06_gap_on_its_mesh_eV": 5.77, "barrier_range_over_the_middle_atoms_eV": 0.74, "barrier_definition": "The bulk's HSE06 conduction edge, lined up on the electrostatic potential at the slab's middle atoms, less the slab's r²SCAN+rVV10 Fermi level. The range is the span of those atoms' line-ups. That span is between single sites of a thin, relaxed slab, and isn't the mean's error. In 173 test designs the innermost atoms alone moved the mean by at most about 0.25 eV.", "bulk_HSE06_and_r2SCAN_edges_seconds_on_16_CPUs": 40, "structure_relaxed_by_PET_MAD": {"cell_angstrom": [[-7.595, 2.904, 0.0], [0.0, -8.712, 0.0], [0.0, 0.0, 31.525]], "elements": ["Si", "Si", "Si", "N", "N", "N", "N", "N", "N", "N", "N", "N", "Si", "Si", "Si", "Si", "Si", "Si", "N", "N", "N", "N", "N", "N", "Si", "Si", "Si", "Si", "Si", "Si", "N", "N", "N", "N", "N", "N", "N", "N", "N", "Si", "Si", "Si", "Si", "Si", "Si", "N", "N", "N", "N", "N", "N", "N", "N", "N", "Si", "Si", "Si", "Si", "Si", "Si", "N", "N", "N", "N", "N", "N", "Si", "Si", "Si", "Si", "Si", "Si", "N", "N", "N", "N", "N", "N", "N", "N", "N", "Si", "Si", "Si", "Ta", "Ta", "Ta", "Ta", "Ta", "Ta", "Ta", "Ta", "Ta", "Ta", "Ta", "Ta", "Ta", "Ta", "Ta", "Ta", "Ta", "Ta", "Ta", "Ta", "Ta", "Ta", "Ta", "Ta", "Ta", "Ta", "Ta", "Ta", "Ta", "Ta", "Ta", "Ta", "Ta", "Ta", "Ta", "Ta"], "positions_angstrom": [[-6.897, -5.082, 6.013], [-6.897, -2.178, 6.013], [-6.897, 0.726, 6.013], [-3.353, -3.631, 5.623], [-3.353, -0.727, 5.623], [-3.353, -6.535, 5.623], [-6.223, -3.63, 5.5], [-6.223, -0.726, 5.5], [-6.223, 2.178, 5.5], [-0.947, -5.082, 6.26], [-0.947, -2.178, 6.26], [-0.947, -7.986, 6.26], [-1.952, -3.63, 6.452], [-1.952, -0.726, 6.452], [-1.952, -6.534, 6.452], [-4.714, -3.63, 6.474], [-4.714, -0.726, 6.474], [-4.714, -6.534, 6.474], [-5.263, -5.082, 7.446], [-5.263, -2.178, 7.446], [-5.263, 0.726, 7.446], [-2.349, -3.63, 8.165], [-2.349, -0.726, 8.165], [-2.349, -6.534, 8.165], [-2.426, -5.082, 9.063], [-2.426, -2.178, 9.063], [-2.426, 0.726, 9.063], [-5.419, -5.082, 9.233], [-5.419, -2.178, 9.233], [-5.419, 0.726, 9.233], [-6.279, -3.63, 9.655], [-6.279, -0.726, 9.655], [-6.279, 2.178, 9.655], [-1.037, -5.082, 10.09], [-1.037, -2.178, 10.09], [-1.037, -7.986, 10.09], [-3.875, -5.082, 10.01], [-3.875, -2.178, 10.01], [-3.875, 0.726, 10.01], [-0.212, -3.63, 10.495], [-0.212, -0.726, 10.495], [-0.212, -6.534, 10.495], [-3.627, -5.084, 11.723], [-3.627, -2.179, 11.723], [-3.627, 0.724, 11.723], [-7.609, -0.722, 12.22], [-7.609, 2.183, 12.222], [-7.609, -3.627, 12.22], [-2.815, -3.629, 12.241], [-2.815, -0.726, 12.245], [-2.815, -6.535, 12.241], [-5.197, -5.092, 12.439], [-5.199, -2.189, 12.435], [-5.199, 0.717, 12.436], [-6.028, -3.641, 12.874], [-6.028, -0.737, 12.87], [-6.028, 2.168, 12.875], [-1.403, -3.622, 13.255], [-1.401, -0.719, 13.26], [-1.403, -6.529, 13.255], [-1.435, -5.073, 14.233], [-1.422, -2.17, 14.241], [-1.424, -7.976, 14.243], [-6.214, -3.653, 14.593], [-6.208, -0.748, 14.588], [-6.21, 2.155, 14.596], [-6.163, -5.106, 15.522], [-6.165, -2.202, 15.516], [-6.136, 0.698, 15.516], [-1.423, -5.075, 15.963], [-1.401, -2.171, 15.976], [-1.407, -7.976, 15.977], [-2.212, -3.608, 16.532], [-2.193, -0.71, 16.536], [-2.206, -6.511, 16.54], [-4.644, -5.084, 16.351], [-4.655, -2.175, 16.361], [-4.622, 0.72, 16.357], [0.15, -5.159, 16.667], [0.184, -2.263, 16.675], [0.168, -8.055, 16.692], [-3.927, -3.63, 16.966], [-3.891, -0.738, 16.98], [-3.912, -6.529, 16.972], [-4.662, 0.706, 19.012], [-2.086, -0.468, 18.992], [-7.153, 1.799, 18.464], [-4.922, -2.106, 18.992], [-2.288, -3.267, 18.961], [0.283, -3.935, 18.404], [-4.842, -5.043, 19.03], [-2.263, -6.124, 19.007], [0.294, -6.894, 18.501], [-4.549, 2.079, 21.4], [-1.991, 1.14, 21.342], [0.518, 0.15, 21.175], [-6.157, -0.237, 21.223], [-3.62, -1.196, 21.332], [-1.065, -2.133, 21.246], [-5.406, -3.462, 21.377], [-2.86, -4.402, 21.395], [-0.305, -5.296, 21.115], [-4.105, 0.446, 23.694], [-1.573, -0.522, 23.694], [-6.637, 1.414, 23.694], [-5.793, -1.813, 23.694], [-3.261, -2.781, 23.694], [-0.729, -3.749, 23.694], [-4.949, -5.04, 23.694], [-2.417, -6.008, 23.694], [0.114, -6.976, 23.694], [-4.527, 2.059, 26.025], [-1.995, 1.091, 26.025], [0.536, 0.123, 26.025], [-6.215, -0.2, 26.025], [-3.683, -1.168, 26.025], [-1.151, -2.136, 26.025], [-5.371, -3.426, 26.025], [-2.839, -4.394, 26.025], [-0.307, -5.362, 26.025]]}, "structure_relaxed_by_DFT": {"cell_angstrom": [[-7.595, 2.904, 0.0], [0.0, -8.712, 0.0], [0.0, 0.0, 31.525]], "elements": ["Si", "Si", "Si", "N", "N", "N", "N", "N", "N", "N", "N", "N", "Si", "Si", "Si", "Si", "Si", "Si", "N", "N", "N", "N", "N", "N", "Si", "Si", "Si", "Si", "Si", "Si", "N", "N", "N", "N", "N", "N", "N", "N", "N", "Si", "Si", "Si", "Si", "Si", "Si", "N", "N", "N", "N", "N", "N", "N", "N", "N", "Si", "Si", "Si", "Si", "Si", "Si", "N", "N", "N", "N", "N", "N", "Si", "Si", "Si", "Si", "Si", "Si", "N", "N", "N", "N", "N", "N", "N", "N", "N", "Si", "Si", "Si", "Ta", "Ta", "Ta", "Ta", "Ta", "Ta", "Ta", "Ta", "Ta", "Ta", "Ta", "Ta", "Ta", "Ta", "Ta", "Ta", "Ta", "Ta", "Ta", "Ta", "Ta", "Ta", "Ta", "Ta", "Ta", "Ta", "Ta", "Ta", "Ta", "Ta", "Ta", "Ta", "Ta", "Ta", "Ta", "Ta"], "positions_angstrom": [[-6.897, -5.082, 6.013], [-6.897, -2.178, 6.013], [-6.897, 0.726, 6.013], [-3.353, -3.631, 5.623], [-3.353, -0.727, 5.623], [-3.353, -6.535, 5.623], [-6.223, -3.63, 5.5], [-6.223, -0.726, 5.5], [-6.223, 2.178, 5.5], [-0.947, -5.082, 6.26], [-0.947, -2.178, 6.26], [-0.947, -7.986, 6.26], [-1.952, -3.63, 6.452], [-1.952, -0.726, 6.452], [-1.952, -6.534, 6.452], [-4.714, -3.63, 6.474], [-4.714, -0.726, 6.474], [-4.714, -6.534, 6.474], [-5.263, -5.082, 7.446], [-5.263, -2.178, 7.446], [-5.263, 0.726, 7.446], [-2.349, -3.63, 8.165], [-2.349, -0.726, 8.165], [-2.349, -6.534, 8.165], [-2.426, -5.082, 9.063], [-2.426, -2.178, 9.063], [-2.426, 0.726, 9.063], [-5.419, -5.082, 9.233], [-5.419, -2.178, 9.233], [-5.419, 0.726, 9.233], [-6.279, -3.63, 9.655], [-6.279, -0.726, 9.655], [-6.279, 2.178, 9.655], [-1.037, -5.082, 10.09], [-1.037, -2.178, 10.09], [-1.037, -7.986, 10.09], [-3.875, -5.082, 10.01], [-3.875, -2.178, 10.01], [-3.875, 0.726, 10.01], [-0.212, -3.63, 10.495], [-0.212, -0.726, 10.495], [-0.212, -6.534, 10.495], [-3.628, -5.087, 11.728], [-3.628, -2.183, 11.728], [-3.628, 0.721, 11.728], [-7.607, -0.728, 12.21], [-7.607, 2.178, 12.212], [-7.607, -3.631, 12.211], [-2.81, -3.633, 12.231], [-2.81, -0.729, 12.233], [-2.81, -6.538, 12.231], [-5.205, -5.1, 12.418], [-5.206, -2.196, 12.417], [-5.206, 0.709, 12.419], [-6.03, -3.649, 12.877], [-6.03, -0.745, 12.876], [-6.029, 2.16, 12.879], [-1.397, -3.624, 13.253], [-1.396, -0.72, 13.256], [-1.397, -6.528, 13.254], [-1.427, -5.074, 14.22], [-1.416, -2.172, 14.221], [-1.418, -7.976, 14.224], [-6.221, -3.668, 14.584], [-6.219, -0.762, 14.582], [-6.214, 2.143, 14.588], [-6.165, -5.119, 15.526], [-6.165, -2.216, 15.521], [-6.139, 0.684, 15.52], [-1.418, -5.079, 15.964], [-1.4, -2.175, 15.966], [-1.408, -7.981, 15.97], [-2.221, -3.612, 16.49], [-2.202, -0.714, 16.483], [-2.215, -6.516, 16.502], [-4.657, -5.096, 16.36], [-4.643, -2.19, 16.323], [-4.619, 0.712, 16.329], [0.152, -5.194, 16.671], [0.177, -2.295, 16.672], [0.164, -8.091, 16.685], [-3.926, -3.637, 17.0], [-3.891, -0.75, 17.01], [-3.909, -6.547, 17.011], [-4.728, 0.684, 19.03], [-2.12, -0.449, 18.995], [-7.194, 1.836, 18.472], [-4.973, -2.096, 19.008], [-2.3, -3.249, 18.968], [0.254, -3.898, 18.436], [-4.874, -5.058, 19.032], [-2.265, -6.114, 19.02], [0.269, -6.861, 18.499], [-4.544, 2.087, 21.384], [-1.985, 1.136, 21.339], [0.515, 0.154, 21.159], [-6.201, -0.197, 21.219], [-3.647, -1.197, 21.296], [-1.075, -2.108, 21.234], [-5.412, -3.461, 21.365], [-2.85, -4.384, 21.389], [-0.298, -5.284, 21.11], [-4.099, 0.467, 23.664], [-1.567, -0.501, 23.664], [-6.631, 1.435, 23.664], [-5.787, -1.792, 23.664], [-3.255, -2.76, 23.664], [-0.724, -3.728, 23.664], [-4.943, -5.018, 23.664], [-2.411, -5.986, 23.664], [0.12, -6.955, 23.664], [-4.521, 2.08, 25.994], [-1.989, 1.112, 25.994], [0.542, 0.144, 25.994], [-6.209, -0.178, 25.994], [-3.677, -1.146, 25.994], [-1.145, -2.114, 25.994], [-5.365, -3.405, 25.994], [-2.833, -4.373, 25.994], [-0.302, -5.341, 25.994]]}, "notes_on_the_results": {"warnings": ["The first layer's atoms have moved sideways against one another by 0.7 Å in rms, so that layer has turned or rearranged under the rest of the film, and the results are for that structure. In PET-MAD this placing takes 3.22 J/m² to part, against a median of 3.13 for all 16.", "The ceramic's top, from which the height is taken, is at its highest Si, and 0.29 Å above the bare face's. Of the atoms in its outer 1 Å, 6 of 9 Si have risen by 0.19 to 0.83 Å, 3 of 9 N have risen by 0.51 to 0.53 Å, 3 of 9 Si have sunk by 0.22 to 0.23 Å and 3 of 9 N have sunk by 0.37 to 0.40 Å. The rest have kept their heights within 0.1 Å.", "By PET-MAD's energies of known phases, these two would react, by 0.44 eV an atom. This is their contact before any new phase has grown."]}, "run_times": ["search of a film's placings with PET-MAD (120 atoms): 115 s on 16 vCPUs (AMD EPYC).", "r²SCAN+rVV10 relaxation of a slab, 5 runs (36 to 120 atoms): 45 to 931 s each on 16 vCPUs (AMD EPYC, Intel Xeon).", "r²SCAN+rVV10 levels of a slab (120 atoms): 65 s on 16 vCPUs (AMD EPYC)."]}